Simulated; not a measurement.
{"formula": "LiBa4Ga5Se12", "space_group": "P-42_1c", "property": "relaxed structure and ground state", "method": {"name": "vdW-DF3-opt2", "program": "VASP 6.6.1", "in_general": "The crystal is relaxed with density functional theory in VASP, a plane-wave PAW code, using vdW-DF3-opt2, a nonlocal van der Waals functional, with spin. DFT starts from a learned potential's guess (PET-MAD or PET-OMat) where that lies near the starting structure, and from the starting structure too where the guess goes far. A few collinear magnetic orders are tried wherever a moment survives, and the relaxation keeps the starting symmetry unless such an order lowers it. All this is at 0 K, for perfectly ordered crystals, without zero-point energy, spin–orbit coupling or a Hubbard U. VASP gives the energies, forces and stresses, and our own optimiser moves the atoms and the cell, with the stress corrected for the finite cutoff."}, "structure": {"cell": {"a": 13.646, "c": 6.521}, "sites": [["Li", "2a", 0, 0, 0], ["Ba", "8e", 0.0196, 0.3068, 0.0489], ["Ga", "2b", 0, 0, 0.5], ["Ga", "8e", 0.1432, 0.7557, 0.5511], ["Se", "8e", 0.0124, 0.6409, 0.5478], ["Se", "8e", 0.0965, 0.9035, 0.7395], ["Se", "8e", 0.1949, 0.7958, 0.2037]], "relaxed_in": "vdW-DF3-opt2", "starting_structure": "a measured one from the Crystallography Open Database", "before_relaxation": {"space_group": "P-42_1c", "cell": {"a": 13.591, "c": 6.515}, "sites": [["Li", "2a", 0, 0, 0], ["Ba", "8e", 0.0224, 0.2997, 0.0478], ["Ga", "2b", 0, 0, 0.5], ["Ga", "8e", 0.1416, 0.7566, 0.553], ["Se", "8e", 0.0123, 0.6405, 0.5455], ["Se", "8e", 0.0896, 0.9, 0.7392], ["Se", "8e", 0.196, 0.7919, 0.2097]]}}, "values": {"volume_Å3_per_atom": 27.6, "density_g_per_cm3": 5.07, "formation_energy_eV_per_atom": -1.239, "band_gap_eV": 1.73, "least_direct_gap_eV": 1.73, "magnetic_order": "none"}, "measured": ["Measured at 93 K: a = 13.591 Å and c = 6.515 Å (Yin et al., Dalton Transactions, 2012; COD 7018053). The relaxed volume is 0.9% larger. In the measured cell, the relaxed fractional coordinates put every atom within 0.11 Å of its measured place."], "notes_on_the_results": {"notes": ["Relaxed LiBa₄Ga₅Se₁₂: space group P-42_1c, 44 atoms in the primitive cell, 27.60 Å³ per atom, 5.07 g/cm³", "Neighbours: Li has 4 Se at 2.52 Å [LiSe₄ tetrahedron, angles 95 to 117°]. Ba has 9 Se (7 at 3.26 to 3.40 and 2 at 3.85 to 4.22 Å), 3 Ga (1 at 3.82, 1 at 4.02 and 1 at 4.05 Å) and 1 Li at 4.21 Å [1 more Se at 4.86 Å]. Ga1 and Ga2 have 4 Se at 2.38 to 2.45 Å [GaSe₄ tetrahedron, angles 100 to 115°]. Se1 has 1 Ga at 2.38 Å and 4 Ba at 3.26 to 3.37 Å. Se2 has 2 Ga at 2.43 and 2.45 Å, 1 Li at 2.52 Å and 2 Ba at 3.35 and 3.85 Å. Se3 has 2 Ga at 2.43 and 2.45 Å (107° apart) and 3 Ba (1 at 3.37, 1 at 3.40 and 1 at 4.22 Å). The shortest Li–Ga distance is 3.26 Å and Ga–Ga 3.88 Å.", "Formation energy: −1.239 eV per atom, from bcc Li (space group Im-3m), bcc Ba (space group Im-3m), α-Ga (space group Cmce) and trigonal Se (space group P3_121).", "Magnetism: no moments survive from a start with parallel spins.", "Band gap (vdW-DF3-opt2): 1.73 eV, direct, at Γ."]}, "run_times": {"this_calculation": ["The learned potential PET-MAD, first guess at the structure, which DFT may not use (44 atoms): 14 s on 4 vCPUs (Intel Xeon).", "VASP, vdW-DF3-opt2 single point, 2 runs (44 atoms): 3.9 min (4 k-points, spin-polarised, light settings) and 6.8 min (24 k-points) on 32 vCPUs (AMD EPYC).", "The learned potential PET-OMat, finite-difference Hessian to precondition DFT's relaxation (44 atoms): 11 s on 4 vCPUs (AMD EPYC).", "VASP, vdW-DF3-opt2 relaxation (44 atoms, 4 k-points, 4 steps): 9.3 min on 32 vCPUs (AMD EPYC).", "VASP, vdW-DF3-opt2 single point with band energies (44 atoms, 8 k-points, bands at 51 k-points): 23 min on 32 vCPUs (AMD EPYC).", "Together these used 23 vCPU-hours."]}}